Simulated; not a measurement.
{"title": "The residual resistivity of CoSi (B20) with vacancies on sites of Si, 3.1 for each 100 of all its sites, which is 6% of its Si sites: a null result", "composition, at.%": {"Co": 51.6, "Si": 48.4}, "the perfect crystal": "CoSi (B20), P2_13 (198)", "series": ["The residual resistivity of CoSi (B20) with vacancies on sites of Si", "The residual resistivity of CoSi (B20) with defects, about 3 for each 100 of all the crystal's sites", "The residual resistivity of silicides with vacancies on sites of Si, about 3 for each 100 of all the crystal's sites"], "method": "The Kubo–Greenwood formula, summed by our own script on the levels and velocities of plane-wave PAW DFT in VASP 6.6.1, in PBEsol, r²SCAN and LDA, all on structures that PBEsol relaxed at 400 eV on 2×2×2 k-points. Each method has one self-consistent run on each cell, on 8 other inequivalent k-points, at 400 eV, with a Gaussian smearing of 0.1 eV and the PBE PAW datasets Si and Co. The moments are collinear and began parallel, but were free to turn over, and no other magnetic order was tried. Each spin's resistivity is fitted alone, and the two are combined in parallel, as if no spin flipped. PBEsol comes first, since r²SCAN tends to overestimate metals' moments. Since weak moments are easily lost, each run's charge first settled without spin, and moments of 0.8 μB on each Co then had 20 steps of plain mixing, before Pulay's. The atoms' relaxation lacked that care, and may have had smaller moments or none. The perfect crystal was run without spin. A periodic cell conducts perfectly by itself, so each one's conductivity, as a mean over directions, was summed with an added scattering rate η of 0.1 to 0.5 eV (a Lorentzian's half width), and fitted to 1/(ρ + aη) + cη. The result is the cells' mean ρ, and the extrapolation is our own. The atoms are at rest, so it leaves out phonons, as well as grain boundaries, surfaces, spin–orbit coupling and localisation beyond the cell.", "structures found by": "Three supercells of different shapes each had 96 Co and 96 Si sites. In each, 6 random Si atoms were taken out. Each cell was shaken and relaxed on the learned potential PET-MAD, and PBEsol then relaxed its atoms and its cell. The disorder is frozen in, and wasn't annealed. We didn't calculate whether the crystal would hold so much, or would hold it in this form, so a real film may instead have other defects, clusters or a second phase.", "our tests": "We compared about 680 of our results with about 3 defects for each 100 sites, in PBEsol, with the dilute limit by another method and program, which they needn't match exactly. In hosts with ample carriers, about 530 defects with no spin gave a median of 0.99 times that limit, with four fifths between 0.78 and 1.22 times, and all between 0.3 and 2.5. Another 70 weak scatterers, whose limit is under 5 µΩ·cm, gave 0.8 to 2.3 times, and 34 that were run with spin 0.2 to 1.9. In semimetals and other hosts with few carriers, 46 gave 0.1 to 3.3 times. That leaves out the cases that we call unresolved and ten whose guests lay in another place, and no larger amount was compared. The functionals share these errors, so their spread is no bound on them.", "lab check": "This method narrowly passed its lab check on crystals. r²SCAN (or PBEsol, for three with moments) was off by a factor of 1.32 on average, where our limit for passing is 1.35, against the measured residual resistivities of 21 crystals with 2 to 26% of vacancies or solutes. It gave 0.6 to 1.3 times the measured value, but 3.5 times for one nitride whose perfect crystal is unstable. It put in the right order all ten pairs that differ only in amount, and whose measured values differ by over 20%. None had interstitials or exchanged atoms, and none was of NiAl, TiN, Ru, Mo, Rh or Ir.", "results": {"PBEsol": {"the residual resistivity, in µΩ·cm": null, "what the fit gave, which isn't to be taken as the resistivity, µΩ·cm": 196, "the same for the perfect crystal, which should give zero, µΩ·cm": 312.2, "states at the Fermi level, per eV and atom": 0.69, "the perfect crystal's states there": 0.16, "mean and largest size of an atom's moment, μB": [0.05, 0.75]}, "r²SCAN": {"the residual resistivity, in µΩ·cm": null, "what the fit gave, which isn't to be taken as the resistivity, µΩ·cm": 343, "the same for the perfect crystal, which should give zero, µΩ·cm": 372.5, "states at the Fermi level, per eV and atom": 0.26, "the perfect crystal's states there": 0.15, "mean and largest size of an atom's moment, μB": [0.2, 1.36], "each cell's net moment and the sum of its atoms' moments' sizes, μB": [[29.4, 36.2], [30.6, 37.5], [29.8, 37.7]]}, "LDA": {"the residual resistivity, in µΩ·cm": null, "what the fit gave, which isn't to be taken as the resistivity, µΩ·cm": 181, "the same for the perfect crystal, which should give zero, µΩ·cm": 290.7, "states at the Fermi level, per eV and atom": 0.72, "the perfect crystal's states there": 0.17, "mean and largest size of an atom's moment, μB": [0.01, 0.51]}}, "the relaxed cells, in PBEsol": {"density, g/cm³": 6.79, "the perfect crystal's density, g/cm³": 6.85, "swelling over the perfect crystal with as many sites, % by volume (unsure by 0.5 points or more)": -1.1, "the largest principal strain of any cell against the perfect crystal, at equal volumes, % (unsure by up to 2 points)": 0.1, "rms move of the atoms from their sites, Å": 0.08, "shortest and typical distance from an atom of the first element to the nearest of the second, Å": {"Si–Si": [2.58, 2.69], "Si–Co": [2.15, 2.27], "Co–Co": [2.49, 2.66]}}, "the first cell": {"vectors, Å": [[-0.002, -8.74, -8.746], [0.002, -8.736, 8.742], [-13.108, 0.0, -0.003]], "atoms, Å": [["Si", -5.04, -9.44, 3.69], ["Si", -5.83, -12.44, 1.5], ["Si", -8.04, -11.62, 2.87], ["Si", -7.23, -10.25, 0.68], ["Si", -5.06, -5.05, -0.7], ["Si", -5.85, -8.05, -2.87], ["Si", -8.06, -7.25, -1.51], ["Si", -7.24, -5.87, -3.69], ["Si", -5.05, -5.07, 3.69], ["Si", -5.86, -8.06, 1.5], ["Si", -8.05, -7.24, 2.87], ["Si", -7.24, -5.87, 0.68], ["Si", -5.0, -13.85, -0.66], ["Si", -5.81, -8.1, 5.96], ["Si", -8.04, -15.97, -1.5], ["Si", -7.23, -5.88, 5.07], ["Si", -5.85, -3.68, -2.87], ["Si", -8.04, -2.84, -1.48], ["Si", -7.22, -10.24, 5.07], ["Si", -5.07, -9.36, -5.13], ["Si", -5.88, -3.67, 1.49], ["Si", -8.03, -2.85, 2.84], ["Si", -7.0, -1.27, 0.64], ["Si", -5.03, -9.42, -0.69], ["Si", -5.86, -12.43, -2.87], ["Si", -8.04, -11.62, -1.5], ["Si", -7.22, -10.23, -3.7], ["Si", -4.95, -5.11, -5.04], ["Si", -8.0, -7.27, -5.92], ["Si", -7.19, -14.68, 0.72], ["Si", -0.69, -9.44, 3.68], ["Si", -3.63, -11.65, 2.83], ["Si", -2.82, -10.3, 0.72], ["Si", -0.7, -5.05, -0.7], ["Si", -1.54, -8.0, -2.91], ["Si", -3.64, -7.19, -1.57], ["Si", -0.69, -5.06, 3.69], ["Si", -1.5, -8.05, 1.49], ["Si", -3.68, -7.25, 2.87], ["Si", -2.87, -5.86, 0.68], ["Si", -0.89, -13.74, -0.48], ["Si", -1.51, -8.04, 5.89], ["Si", -3.72, -15.99, -1.38], ["Si", -2.87, -5.89, 5.07], ["Si", -0.71, -9.42, 8.06], ["Si", -1.55, -3.75, -2.9], ["Si", -3.73, -2.81, -1.47], ["Si", -2.88, -10.24, 5.07], ["Si", -0.62, -9.45, -5.02], ["Si", -1.5, -3.67, 1.51], ["Si", -3.67, -11.62, -5.86], ["Si", -2.93, -1.46, 0.64], ["Si", -0.68, -9.43, -0.71], ["Si", -1.49, -12.41, -2.86], ["Si", -3.69, -11.62, -1.49], ["Si", -2.87, -10.24, -3.69], ["Si", -0.8, -13.78, 3.69], ["Si", -1.58, -7.98, -7.25], ["Si", -3.67, -7.2, -5.87], ["Si", -9.43, -9.44, 3.68], ["Si", -10.24, -12.43, 1.49], ["Si", -12.52, -11.67, 2.81], ["Si", -11.63, -10.25, 0.67], ["Si", -9.43, -5.06, -0.7], ["Si", -10.28, -8.14, -2.93], ["Si", -12.42, -7.26, -1.52], ["Si", -11.62, -5.87, -3.71], ["Si", -9.42, -5.05, 3.69], ["Si", -10.24, -8.06, 1.5], ["Si", -12.42, -7.24, 2.87], ["Si", -11.61, -5.86, 0.68], ["Si", -9.41, -13.79, -0.69], ["Si", -10.25, -8.05, 5.87], ["Si", -12.44, -15.95, -1.49], ["Si", -11.61, -5.87, 5.07], ["Si", -9.43, -0.69, -0.69], ["Si", -10.24, -3.7, -2.89], ["Si", -12.44, -2.87, -1.51], ["Si", -11.63, -10.25, 5.04], ["Si", -9.47, -9.45, -5.03], ["Si", -10.23, -3.67, 1.5], ["Si", -12.39, -11.55, -5.82], ["Si", -11.62, -1.5, 0.68], ["Si", -9.43, -9.42, -0.7], ["Si", -10.29, -12.35, -2.91], ["Si", -12.41, -11.57, -1.56], ["Si", -9.42, -5.07, -5.07], ["Si", -10.24, -8.04, -7.25], ["Si", -12.43, -7.25, -5.87], ["Si", -11.63, -14.58, 0.67], ["Co", -8.07, -12.5, 0.64], ["Co", -7.18, -9.38, 2.82], ["Co", -4.98, -10.3, 1.54], ["Co", -5.9, -11.56, 3.73], ["Co", -8.1, -8.11, -3.76], ["Co", -7.2, -5.0, -1.56], ["Co", -5.02, -5.91, -2.83], ["Co", -5.92, -7.19, -0.64], ["Co", -8.1, -8.11, 0.63], ["Co", -7.18, -5.01, 2.83], ["Co", -5.0, -5.93, 1.55], ["Co", -5.91, -7.21, 3.76], ["Co", -8.12, -8.11, 5.0], ["Co", -7.15, -13.75, -1.55], ["Co", -5.0, -5.94, 5.93], ["Co", -5.91, -15.96, -0.59], ["Co", -8.11, -3.74, -3.75], ["Co", -7.23, -9.35, 7.18], ["Co", -5.0, -10.28, 5.9], ["Co", -5.92, -2.83, -0.63], ["Co", -8.1, -3.74, 0.62], ["Co", -7.18, -9.37, -5.94], ["Co", -4.94, -10.33, -7.14], ["Co", -5.92, -11.55, -5.01], ["Co", -8.1, -12.47, -3.75], ["Co", -7.17, -9.37, -1.55], ["Co", -4.99, -10.29, -2.82], ["Co", -5.9, -11.56, -0.63], ["Co", -8.15, -16.83, 0.61], ["Co", -7.13, -13.75, 2.82], ["Co", -4.96, -14.67, 1.52], ["Co", -5.92, -7.18, -4.98], ["Co", -3.7, -12.54, 0.65], ["Co", -2.81, -9.37, 2.82], ["Co", -0.64, -10.26, 1.54], ["Co", -1.58, -11.56, 3.75], ["Co", -3.73, -8.12, -3.78], ["Co", -2.85, -4.97, -1.52], ["Co", -0.62, -5.92, -2.82], ["Co", -1.55, -7.17, -0.64], ["Co", -3.72, -8.11, 0.61], ["Co", -2.82, -5.01, 2.83], ["Co", -0.63, -5.91, 1.55], ["Co", -1.55, -7.19, 3.74], ["Co", -3.73, -8.11, 5.02], ["Co", -2.84, -13.74, -1.59], ["Co", -0.65, -14.64, -2.76], ["Co", -1.57, -15.91, -0.61], ["Co", -3.73, -12.47, 4.99], ["Co", -2.82, -9.33, 7.21], ["Co", -0.65, -10.31, 5.92], ["Co", -1.57, -2.81, -0.63], ["Co", -3.75, -3.73, 0.64], ["Co", -2.79, -9.37, -5.92], ["Co", -0.65, -10.28, -7.19], ["Co", -1.54, -11.56, -5.0], ["Co", -3.75, -12.48, -3.74], ["Co", -2.82, -9.36, -1.56], ["Co", -0.68, -10.27, -2.82], ["Co", -1.57, -11.55, -0.67], ["Co", -3.85, -8.11, -8.01], ["Co", -2.82, -13.77, 2.63], ["Co", -0.6, -14.69, 1.61], ["Co", -1.56, -7.18, -5.02], ["Co", -12.45, -12.46, 0.59], ["Co", -11.57, -9.38, 2.81], ["Co", -9.36, -10.3, 1.54], ["Co", -10.32, -11.57, 3.72], ["Co", -12.49, -8.07, -3.74], ["Co", -11.56, -5.0, -1.56], ["Co", -9.39, -5.95, -2.84], ["Co", -10.3, -7.19, -0.64], ["Co", -12.47, -8.1, 0.63], ["Co", -11.55, -4.99, 2.82], ["Co", -9.37, -5.92, 1.55], ["Co", -10.29, -7.18, 3.74], ["Co", -12.49, -8.1, 5.01], ["Co", -11.55, -13.71, -1.56], ["Co", -9.38, -14.65, -2.82], ["Co", -10.3, -15.91, -0.64], ["Co", -12.49, -12.48, 4.99], ["Co", -11.57, -9.36, 7.19], ["Co", -9.38, -10.3, 5.91], ["Co", -10.29, -2.82, -0.64], ["Co", -12.48, -3.72, 0.64], ["Co", -11.54, -9.36, -5.97], ["Co", -9.33, -10.27, -7.21], ["Co", -10.27, -11.56, -5.03], ["Co", -12.49, -12.5, -3.76], ["Co", -11.56, -9.38, -1.53], ["Co", -9.32, -10.31, -2.82], ["Co", -10.28, -11.56, -0.65], ["Co", -12.51, -16.83, 0.62], ["Co", -11.57, -13.74, 2.8], ["Co", -9.37, -14.66, 1.55], ["Co", -10.29, -7.19, -5.03]]}, "notes_on_the_results": {"doubts": ["This method couldn't resolve the resistivity, so none is given. The perfect crystal should give zero, but on average over the functionals it gives over half as much as these cells, as the fit can take low transitions between a crystal's own bands for scattering."]}, "run_times": ["relaxations with the learned potential PET-MAD, and not DFT, 4 runs (186 to 192 atoms): 27 to 243 s each on 4 vCPUs (AMD EPYC).", "PBEsol test for moments, in VASP, 4 runs (186 to 192 atoms): 1,314 to 2,596 s each on 32 vCPUs (AMD EPYC, Intel Xeon).", "PBEsol relaxation, in VASP, 6 runs (186 to 192 atoms): 963 to 6,571 s each on 32 vCPUs (AMD EPYC, Intel Xeon).", "r²SCAN single point with optical matrix elements, in VASP, 6 runs (186 to 192 atoms): 1,811 to 9,116 s each on 32 vCPUs (AMD EPYC, Intel Xeon).", "PBEsol single point with optical matrix elements, in VASP, 6 runs (186 to 192 atoms): 1,399 to 5,106 s each on 32 vCPUs (AMD EPYC, Intel Xeon).", "LDA single point with optical matrix elements, in VASP, 6 runs (186 to 192 atoms): 865 to 6,363 s each on 32 vCPUs (AMD EPYC, Intel Xeon)."]}